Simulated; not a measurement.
{"formula": "LaYO3", "space_group": "Ibca", "property": "vacancy", "of": {"defect": "La vacancy", "site": ["La", "8d", 0.25, 0.2236, 0], "charge": 0}, "method": {"name": "r²SCAN supercell, relaxed in a fixed cell", "program": "dft", "known_error": "In 25 pure metals the vacancy's energy was 0.3 eV from the measured one on average and up to 1.1 eV off, and five vacancies other than O's in compounds with a gap were 0.2 to 1.1 eV too low; no alloy or metallic compound was checked, and of magnetic compounds only two oxides, whose O vacancies were 0.3 and 0.9 eV too high."}, "notes": ["It is in a supercell of 80 atoms that repeats every 11.0 Å.", "In the compound the chemical potential of La is at most its element's, and wherever it is lower, the vacancy costs less by as much.", "Only the neutral defect was calculated, though in a crystal with a gap a charged one may cost less.", "An element's sites are numbered in the order in which the structure lists them.", "The remaining notes are on the crystal's structure and ground state.", "The gap in r²SCAN is typically 20 to 30% too narrow, by our tests."], "caution": "Some of these results are doubtful; see the notes after them.", "structure": {"cell": {"a": 10.971, "b": 10.992, "c": 11.023}, "sites": [["La", "8a", 0, 0, 0], ["La", "8d", 0.25, 0.2236, 0], ["Y", "8c", 0.2182, 0, 0.25], ["Y", "8e", 0, 0.25, 0.2779], ["O", "16f", 0.098, 0.142, 0.1342], ["O", "16f", 0.1308, 0.1037, 0.8497], ["O", "16f", 0.1404, 0.1262, 0.3907]], "relaxed_in": "r²SCAN", "starting_structure": "an ordered model of a disordered alloy, made by putting other elements into a structure from the Materials Project or the Crystallography Open Database and relaxing it with the learned potential PET-OMat"}, "values": {"formation_energy_with_its_atom_put_in_its_element_eV": 12.84, "the_same_with_no_atom_moved_eV": 14.77, "element_as": "double hcp La (space group P6_3/mmc)", "change_of_net_moment_muB": 1.0}, "ground_state": {"method": "r²SCAN", "program": "dft", "energy_above_hull_meV_per_atom": 32, "magnetic_order": "none"}, "notes_on_the_results": {"notes": ["Of the sites that DFT relaxed, the cheapest is La2.", "Relaxing moves the nearest atoms: 6 O by between 0.32 Å inwards and 0.29 Å outwards. That counts only the distance from the site, and the whole move is up to 1.12 Å. The distances that shorten by 0.4 Å or more, to under 3.6 Å, are 1 O–O from 3.40 to 1.33 Å, 2 La–O from 4.35 to 3.36 Å, 1 La–O from 4.21 to 3.58 Å, 2 O–O from 3.59 to 3.10 Å and 2 O–O from 3.82 to 3.35 Å.", "The crystal's gap in r²SCAN is 4.22 eV, and the vacancy leaves 1.0 empty states in it, about 1.1 eV above the valence band. Its filled levels lie up to about 0.2 eV above the valence band.", "Many real oxides, nitrides and halides trap a hole on one or two anions beside a cation's vacancy, and a functional without exact exchange tends to spread it. So such a vacancy's empty levels may lie much deeper in the gap, and nothing here shows that it is a shallow acceptor.", "A learned potential (PET-OMat) gave DFT its first guesses. It also pushed the atoms around this vacancy to look for other minima, and found seven low ones. One of those led DFT to the form that counts. Such a search can miss a still lower one. Eight further starting structures for DFT had a new bond between two of the vacancy's anions. Those gave no clearly lower form. Also relaxed: La1 from a pushed guess, 0.26 eV higher (its largest move is O's 1.41 Å and its shortest new contact is O–O at 1.33 Å); La1 from a starting structure with bonded anions, 0.30 eV higher (its largest move is O's 3.07 Å and its shortest new contact is O–O at 1.34 Å); La1 from another pushed guess, 0.33 eV higher (its largest move is O's 1.76 Å and its shortest new contact is O–O at 1.33 Å); La2 from another pushed guess, 0.37 eV higher; La1 from another pushed guess, 0.49 eV higher; La2 from another pushed guess, 0.49 eV higher; La1 from another pushed guess, 0.54 eV higher; La2 from another pushed guess, 0.56 eV higher; La1 from another pushed guess, 0.65 eV higher; La2 from another pushed guess, 0.74 eV higher; La2 from its first guess, 0.95 eV higher; La1 from its first guess, 0.98 eV higher.", "The remaining notes are on the crystal's structure and ground state.", "Another structure of this formula, one from the Materials Project in space group Pnma, lies 16 meV per atom below the crystal."]}, "run_times": {"this_property": ["The learned potential PET-OMat, relaxations of a supercell with a vacancy (79 atoms, 2 defect positions): 2.0 min on 16 vCPUs (AMD EPYC).", "r²SCAN relaxation in a fixed cell, 49 runs (4 k-points): from 25 s (80 atoms, 5 steps) to 2.6 min (79 atoms, spin-polarised, 16 steps) on 16 vCPUs, summing to 61 min.", "r²SCAN single point, 56 runs: from 22 s (40 atoms, 54 k-points) to 3.4 min (79 atoms, 3×3×3 k-mesh, spin-polarised) on 16 vCPUs, summing to 40 min.", "r²SCAN single point (40 atoms, 2×2×2 k-mesh): 19 s on 4 vCPUs (AMD EPYC).", "Together these used 28 vCPU-hours.", "Its runs, timed or not, include those on the perfect crystal, but not any shared ones behind its element's energy."]}}